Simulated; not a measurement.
{"formula": "CrNbVO6", "space_group": "P4_2nm", "property": "orbital make-up of the electronic states", "method": {"name": "r²SCAN+U (U = 1 eV on Cr and 1 eV on V), with Löwdin's projections of the states", "program": "our DFT code", "known_error": "In our tests on eleven compounds of Cr to Ni, VASP's U, which acts on other orbitals than our DFT code's, gave the d states 1 to 9 points more of the valence edge, in one made the lowest empty state another band's, and moved the d states' centre up by up to 0.4 eV and the anion's p down by up to 0.6 in the five where those were compared, while another choice of orbitals often changes a share by 10 to 60% of itself."}, "notes": ["Our DFT code projects the states on free atoms' orbitals, made orthogonal by Löwdin's method, and our own script averages over energy, so counts and shares are approximate.", "A shell's centre is the mean energy of the middle 80% of its filled states, over all its element's atoms, and its marks are the means around their 10% and 90% points. Its count includes its share of the bonds, so a formally empty shell has one too.", "What a shell has below the lowest energy that is counted, as in the 2s bands of N, O and F, is left out, so its count can be short.", "Energies are from the valence-band top, and states are counted down to −12 eV. A shell may have gaps between its marks, so its centre is a mean and needn't be a level. Weight in a distant band can pull a mark far out, and the centre too.", "The U lowers the filled states of the shell that it acts on and raises the empty ones, so these figures depend on its size.", "The shares of the highest filled and the lowest empty state are means over any states that are degenerate with them. Those within 0.3 eV can differ, since a flatter band nearby can outweigh that state.", "The rest of the states lies in shells that aren't named, such as most elements' outer s, or in no orbital, as between the atoms. Most metals' empty p shells aren't projected on, so their neighbours' counts and shares take in part of that weight.", "The remaining notes are on the crystal's structure and ground state.", "In our tests on oxides, the gap in r²SCAN with a U missed measured ones by 0.5 eV on average, and was about as often too wide as too narrow.", "r²SCAN+U can choose the wrong magnetic order, or give one to a crystal that really has none."], "caution": "The crystal's structure or ground state is in some doubt; see the notes after the results.", "values": {"filled_shells": {"Cr 3d": {"electrons_per_atom": 4.0, "centre_eV": -2.45, "lower_mark_eV": -5.6, "upper_mark_eV": -0.4}, "Nb 4d": {"electrons_per_atom": 2.4, "centre_eV": -4.93, "lower_mark_eV": -6.3, "upper_mark_eV": -2.3}, "V 3d": {"electrons_per_atom": 2.9, "centre_eV": -3.27, "lower_mark_eV": -5.9, "upper_mark_eV": -0.2}, "O 2p": {"electrons_per_atom": 4.9, "centre_eV": -3.65, "lower_mark_eV": -5.9, "upper_mark_eV": -1.6}}, "shares_within_0.3_eV_of_the_valence_band_top_percent": {"V 3d": 43, "O 2p": 33, "Cr 3d": 20, "Nb 4d": 1, "the rest": 2}, "shares_within_0.3_eV_of_the_conduction_band_bottom_percent": {"V 3d": 70, "O 2p": 12, "Nb 4d": 12, "Cr 3d": 4, "the rest": 1}, "shares_of_the_highest_filled_state_percent": {"V 3d": 49, "O 2p": 34, "Cr 3d": 12, "Nb 4d": 2, "the rest": 2}, "shares_of_the_lowest_empty_state_percent": {"V 3d": 69, "Nb 4d": 19, "O 2p": 6, "Cr 3d": 5, "the rest": 1}, "other_spins_edge_below_the_valence_band_top_eV": 0.75, "other_spins_edge_above_the_conduction_band_bottom_eV": 0.84, "top_and_bottom_have_opposite_spins": false}, "structure": {"cell": {"a": 4.583, "c": 8.994}, "sites": [["Cr", "2a", 0, 0, 0], ["Nb", "2a", 0, 0, 0.3363], ["V", "2a", 0, 0, 0.6684], ["O", "4c", 0.1927, 0.1927, 0.8305], ["O", "4c", 0.1971, 0.1971, 0.4987], ["O", "4c", 0.2053, 0.2053, 0.1662]], "relaxed_in": "r²SCAN+U (U = 1 eV on Cr and 1 eV on V)", "starting_structure": "a calculated one from the Alexandria database"}, "ground_state": {"method": "r²SCAN+U", "program": "our DFT code", "energy_above_hull_meV_per_atom": 9, "magnetic_order": "ferromagnetic"}, "notes_on_the_results": {"notes": ["The remaining notes are on the crystal's structure and ground state.", "The electrons with a U may settle in several states, and this is the lowest that a search found in this cell."]}, "run_times": {"this_property": ["Our DFT code, r²SCAN+U single point with density of states (18 atoms, 196 k-points, 1,008-point k-mesh for the density of states, spin-polarised): 55 s on 16 vCPUs (AMD EPYC)."]}}